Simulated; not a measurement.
{"formula": "Ba2MgSbO6", "space_group": "Fm-3m", "property": "optical response and colour of a metal", "method": {"name": "r²SCAN", "program": "dft", "known_error": "In our tests on 21 metals, its reflectance near 633 nm missed the measured one by 4 percentage points in the median, but by 19 to 28 in copper, TiN and AuAl₂, and in an earlier test by 38 in VN."}, "notes": ["The spectrum is that of independent particles, without local fields or spin–orbit coupling. The free electrons' damping isn't calculated, but taken as 0.1 eV. The transitions between bands are smeared by 0.1 eV, and their lifetimes, which would smooth peaks and dips, are left out.", "A reflectance is a flat surface's at normal incidence, and the colour is that of its mirror reflection in daylight. They and ε are means over polarisations. The film is free-standing and has that mean ε, and the sunlight is AM1.5G. The sphere is far smaller than the wavelength, and a value for a range is a mean over photon energy. The dip is the lowest clear local minimum from 390 to 750 nm, and its place is only rough.", "These are the figures of the magnetic order that is given, and can change much with that order. The plasma energy and colour can be far off if the moments are false.", "The lowest plasmon is taken as the first energy at which ε₁ rises through zero with an ε₂ under 2, or under 5 if that zero is sharp. The strongest peak of energy loss can lie far higher.", "The remaining notes are on the crystal's structure and ground state.", "r²SCAN can give a metal moments that are too large, or that the real one lacks, and can choose the wrong order."], "caution": "The crystal's structure or ground state is in some doubt; see the notes after the results.", "structure": {"cell": {"a": 8.194}, "sites": [["Ba", "8c", 0.25, 0.25, 0.25], ["Mg", "4a", 0, 0, 0], ["Sb", "4b", 0.5, 0.5, 0.5], ["O", "24e", 0.2573, 0, 0]], "relaxed_in": "r²SCAN", "starting_structure": "a calculated one from the Open Quantum Materials Database"}, "values": {"unscreened_plasma_energy_of_free_electrons_eV": 1.65, "lowest_plasmon_eV": 1.08, "interband_onset_eV": null, "width_of_clear_window_above_plasmon_eV": 0.0, "reflectance_percent": {"450 nm": 7, "550 nm": 5, "633 nm": 2, "650 nm": 2}, "permittivity_at_633_nm": {"ε1": 1.8, "ε2": 0.21}, "dip_in_reflectance": {"wavelength_nm": 670, "reflectance_percent": 1}, "interband_ε2": {"0.5 eV": 6.8, "0.75 eV": 3.5, "1 eV": 1.2, "1.25 eV": 2.0, "1.5 eV": 1.1, "2 eV": 0.14, "3 eV": 0.0, "5 eV": 0.55}, "colour_CIELAB": {"L*": 25, "a*": -5, "b*": -11, "C*": 12}, "sunlight_absorbed_by_an_opaque_piece_percent": 84, "daylight_through_a_10_nm_film_percent": 98, "absorption_of_a_small_sphere_in_water_um2_per_um3": {"400 to 700 nm": 0.89, "700 to 1350 nm": 13}, "mean_interband_ε2_from_800_to_2500_nm": 2.6}, "ground_state": {"method": "r²SCAN", "program": "dft", "energy_above_hull_meV_per_atom": 42, "magnetic_order": "ferromagnetic"}, "notes_on_the_results": {"notes": ["With the transitions between bands, the lowest plasmon lies at 1.08 eV, where the mean ε₁ rises through zero and ε₂, with the free electrons' part, is 1.5.", "Up to 8 eV, the mean ε₂ of the transitions between bands has a local peak of 2.2 at 1.3 eV. It is already over 1 at 0.3 eV, the lowest energy that is looked at, so no onset is given. But it falls under 1 higher up. Counting only energies below 5 eV, it stays there longest from 1.57 eV, and that stretch ends at 6.13 eV. It is over 1 at the plasmon, so no clear window, in which it would stay under 1, opens there.", "Between 0.5 and 5 eV, a small sphere of it in water absorbs with its most prominent peak at 0.88 eV, where its cross-section for each volume is 44 μm² per μm³ and ε is −3.0 + 2.0i. The sphere's plasmon needs ε₁ near −3.5 and a small ε₂.", "The remaining notes are on the crystal's structure and ground state.", "The crystal's carriers and moments are those of holes in its anions' p bands. A functional without exact exchange spreads such holes too far, and so can a hybrid on the same symmetric structure. A real crystal would probably trap them, on single anions or in bonds between two, and not be a magnetic metal."]}, "run_times": {"this_property": ["r²SCAN single point with independent-particle optics (10 atoms, 9×9×9 k-mesh, 95 bands, k·p interpolation between the k-points, spin-polarised): 61 s on 4 vCPUs (AMD EPYC)."]}}